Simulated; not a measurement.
{"material": "amorphous Si₄O₅N₂", "defect": "interstitial Na", "method": "These results are calculated by density functional theory, in the hybrid HSE06 unless a key names another functional. The film is modelled by 6 periodic cells, with no surface, which were chosen from 32 for a low energy, a wide gap and few dangling bonds. First learned NEP potentials quenched them from the melt at about 4 K/ps and a chosen density, with springs against gas molecules, and the learned PET-MAD-S 1.6 annealed those. r²SCAN then aged each by keeping whichever of over 100 local disturbances lowered it, and r²SCAN+rVV10 relaxed it to zero stress. Plain r²SCAN then relaxed its atoms once more. Each site is a random hollow of a cell. The film only relaxes about the defect, and isn't melted or annealed with it, so an impurity that was there during growth may be bonded otherwise. The search can move the defect by a bond or more, and to another place at each charge. Our plane-wave PAW DFT code relaxed each charge at fixed volume and spin, first in r²SCAN (500 eV) from distorted starts and from the neighbouring charges' structures, and then in HSE06 (450 eV) from the best of those, at the k-point (¼, ¼, ¼), with Γ too for the band edges. Spin–orbit coupling and zero-point motion are left out. Charged cells have Kumagai and Oba's correction, and vertical levels that of Gake et al., both in our own code, with the film's dielectric constants from perturbation theory in r²SCAN, at Γ in one to three of its cells.", "known_error": "In our tests, mostly on vacancies, H and main-group guests in oxides and nitrides, a site's thermodynamic level in HSE06 moved by 0.05 eV in VASP at the same structures (root mean square), by 0.2 in a cell four times as large, and by 0.2 with 60% more starts, which moved a mean of six sites by 0.1. Most hardly moved, and a few by 1 eV or more. Those starts moved HSE06's vertical levels by 0.4 eV, and formation energies in both HSE06 and r²SCAN by 0.2, apart from two sites in Si₃N₄. Where we compared them, HSE06's gaps of such cells lay from about 1.5 eV under measured ones (SiO₂ and AlN) to about 1 over (Nb₂O₅), so whether a level near an edge is in a real film's gap isn't settled.", "check_against_measurements": "We found no measured level of an identified defect in an amorphous nitride. In HSE06, eleven vertical levels in amorphous oxides were 0.9 eV from measured absorption, photoemission and detrapping energies (root mean square), which misses our bar of 0.6, though an absorption also has the attraction that these leave out. The error in a change was 1.2 eV, against 2.1 for predicting none. HSE06's thermodynamic levels in two silicate glasses failed against redox potentials in melts: under 80% of pairs were in order, and changes were worse than predicting none. A melt compensates each charge and these cells don't, and the errors follow the defect's charge, by about 1 eV for each unit.", "warnings": ["Some of these results are doubtful; see the notes after them."], "definitions": "A level is the Fermi level at which two relaxed charges are equal in energy, whatever barrier lies between them. A vertical level keeps the atoms of its first charge, and has no attraction between electron and hole. Each method's edges are its own highest filled and lowest empty levels of the same cell with nothing added. They can be tail states, and they and the film's own traps can lie on the miscoordinated atoms that a fast quench leaves. U is the level at which a charge gains an electron less that at which it loses one. It is given only at sites where every carrier is on or beside the defect, and the spin on the Na changes in both steps with no bond between anions made or broken, so its mean needn't be the difference of the mean levels. A carrier counts as spread if under about half of it lies in a sphere of 15 atoms' volume. So small a cell can't hold a shallow, hydrogen-like state. A state with no unpaired electron is spin-restricted. Each method has its own state of each charge, which is the lowest that it found, except that one with a spread carrier has to be 0.7 eV lower to count, and one with a carrier trapped elsewhere 0.5 eV. Charges that weren't tried can be lower, as the film itself can trap further carriers. A bond is any contact within 0.45 Å of the covalent radii's sum that no third atom bridges at over 80°. Formation energies have the Fermi level at the method's own valence edge, and exchange atoms with bcc Na. They leave out what the glass itself gained, where undoing the defect shows a gain. If the Na held all the change, its formal valence would be the charge. An atom's spin or share is that in its Voronoi cell.", "charges_tried": ["+1", "0"], "site": "2 of 6", "place_angstrom": [3.2, 9.84, 11.08], "the_host_cells_atoms_by_number_of_bonds_in_r2scan": {"N": {"3": 20}, "O": {"2": 50}, "Si": {"4": 40}}, "structure_before_relaxing_made_from_the_r2scan_host": {"lattice_angstrom": [[11.634, -0.256, 0.171], [-0.246, 10.845, -0.217], [0.17, -0.221, 11.274]], "positions_angstrom": {"N1": [8.32, 10.47, 7.7], "N2": [6.98, 2.44, 10.48], "N3": [9.08, 9.71, 2.35], "N4": [3.96, 1.21, 9.97], "N5": [8.33, 8.08, 0.65], "N6": [2.62, 1.89, 1.25], "N7": [1.81, 10.09, 5.14], "N8": [1.41, 1.36, 3.61], "N9": [5.89, -0.08, 9.21], "N10": [10.74, 10.32, 4.77], "N11": [5.42, 3.19, 5.36], "N12": [10.48, 3.26, 8.0], "N13": [1.07, 9.55, 2.85], "N14": [8.21, -0.28, 4.99], "N15": [11.22, 9.08, 0.45], "N16": [10.86, 7.43, 2.22], "N17": [5.6, 4.95, 9.58], "N18": [10.18, 1.37, 3.58], "N19": [5.34, 3.08, 8.09], "N20": [-0.11, 7.8, 4.72], "O21": [5.24, 10.31, 4.9], "O22": [11.15, 0.43, 7.83], "O23": [4.52, 2.61, 2.85], "O24": [7.87, 3.74, 8.15], "O25": [1.38, 0.36, 10.49], "O26": [5.9, 7.86, 4.61], "O27": [11.75, 2.07, 5.91], "O28": [9.12, 4.36, 5.88], "O29": [1.71, 5.86, 5.17], "O30": [5.25, 1.02, 0.85], "O31": [6.88, 5.55, 5.53], "O32": [10.81, 0.75, 0.96], "O33": [8.95, 2.41, 1.3], "O34": [11.31, 6.09, 7.1], "O35": [4.63, 5.37, 6.89], "O36": [10.32, 8.5, 7.99], "O37": [0.43, 4.8, 9.52], "O38": [9.09, 1.88, 6.39], "O39": [10.16, 10.27, 9.82], "O40": [7.41, 8.49, 9.22], "O41": [11.44, 5.17, 3.67], "O42": [3.54, 6.33, 0.11], "O43": [1.93, 2.99, 10.53], "O44": [6.6, 1.35, 3.65], "O45": [4.68, 5.6, 4.21], "O46": [3.8, 8.44, 5.98], "O47": [1.3, 2.67, 8.06], "O48": [5.39, 4.92, 1.01], "O49": [9.62, 3.59, 10.44], "O50": [6.78, 3.88, 3.09], "O51": [9.83, 5.87, 9.06], "O52": [6.67, 6.44, 2.63], "O53": [2.02, 3.88, 3.31], "O54": [6.73, 1.18, 6.71], "O55": [2.93, 9.96, 7.92], "O56": [6.09, 7.11, 11.06], "O57": [4.26, 7.54, 2.4], "O58": [2.06, 6.27, 2.49], "O59": [3.76, 0.11, 2.95], "O60": [8.78, 6.82, 6.79], "O61": [7.9, 4.72, 0.89], "O62": [6.95, 9.66, 11.48], "O63": [6.14, 9.01, 7.02], "O64": [4.24, 1.04, 7.07], "O65": [9.13, 6.36, 4.19], "O66": [6.45, 9.67, 2.68], "O67": [0.09, 3.08, 1.82], "O68": [2.95, 4.62, 8.71], "O69": [2.01, 8.18, 0.84], "O70": [1.51, 8.06, 6.86], "Si71": [2.51, 9.27, 6.49], "Si72": [5.29, 8.89, 5.67], "Si73": [1.54, 2.6, 2.43], "Si74": [11.56, 1.11, 4.63], "Si75": [6.72, -0.16, 4.16], "Si76": [0.34, 9.4, 4.43], "Si77": [10.49, 4.37, 9.31], "Si78": [3.0, 7.06, 1.46], "Si79": [7.26, 8.17, 10.78], "Si80": [9.61, -0.23, 3.99], "Si81": [10.37, 1.9, 1.97], "Si82": [0.77, 6.97, 5.93], "Si83": [4.51, 4.57, 8.3], "Si84": [0.61, 8.67, 1.5], "Si85": [8.27, 3.31, 0.14], "Si86": [5.83, 2.75, 3.75], "Si87": [5.39, 4.93, 5.53], "Si88": [6.72, 4.99, 1.93], "Si89": [8.46, 5.8, 5.57], "Si90": [2.5, 1.51, 10.84], "Si91": [2.34, -0.09, 3.72], "Si92": [1.65, 3.8, 9.18], "Si93": [5.25, 5.72, 11.05], "Si94": [8.2, 0.55, 6.51], "Si95": [1.43, 5.33, 3.64], "Si96": [11.58, -0.48, 11.16], "Si97": [4.25, 0.28, 8.54], "Si98": [6.59, 3.53, 9.15], "Si99": [11.54, 2.0, 7.51], "Si100": [5.68, 1.1, 10.53], "Si101": [7.59, 9.44, 1.58], "Si102": [9.94, 10.1, 8.23], "Si103": [10.06, 6.89, 7.78], "Si104": [6.86, 9.72, 8.29], "Si105": [9.06, 3.33, 7.1], "Si106": [5.33, 6.9, 3.45], "Si107": [5.42, 2.12, 6.72], "Si108": [4.08, 1.36, 1.93], "Si109": [10.67, 6.61, 3.7], "Si110": [9.84, 8.48, 1.32], "Na111": [3.2, 9.84, 11.08]}}, "gap_in_hse06_ev": 5.33, "gap_in_r2scan_ev": 4.35, "levels": [{"charges": "+1/0", "above_valence_edge_in_hse06_ev": 3.87, "below_conduction_edge_in_hse06_ev": 1.46, "above_valence_edge_in_r2scan_ev": 3.1, "notes_on_hse06": ["Here a carrier lies mainly on the film's atoms beyond the defect's first neighbours at charge 0, in a trap that the film has anyway or that the defect made."]}], "states_in_hse06": [{"charge": "+1", "unpaired_electrons": 0, "lowest_of_the_charges_tried_at_fermi_levels": "below 3.87 eV", "formation_energy_in_r2scan_ev": -3.47, "correction_included_in_hse06_ev": 0.5, "bonds_of_the_added_Na": "O at 2.49, O at 2.55, O at 2.58, O at 2.76 Å", "unpaired_electrons_tried_in_either_method": [0], "starts": {"HSE06": 2, "r²SCAN": 8}, "largest_force_ev_per_angstrom": 0.012, "relaxed_positions_of_atoms_that_moved_over_0.15_angstrom": {"Na111": [1.83, 6.98, 9.76]}}, {"charge": "0", "unpaired_electrons": 1, "carriers": "some trapped elsewhere in the film", "lowest_of_the_charges_tried_at_fermi_levels": "above 3.87 eV", "formation_energy_in_r2scan_ev": -0.37, "bonds_of_the_added_Na": "O at 2.40, O at 2.52, O at 2.54 Å", "atoms_with_most_spin": [{"atom": "Si100", "spin": 0.61, "from_the_added_atom_angstrom": 5.7, "bonds": "O at 1.65, N at 1.78, N at 1.79 Å"}], "other_minima": [{"uncorrected_energy_over_this_in_hse06_ev": 0.09, "unpaired_electrons": 1}, {"uncorrected_energy_over_this_in_hse06_ev": 0.63, "unpaired_electrons": 1}], "unpaired_electrons_tried_in_either_method": [1], "starts": {"HSE06": 3, "r²SCAN": 22}, "largest_force_ev_per_angstrom": 0.028, "relaxed_positions_of_atoms_that_moved_over_0.15_angstrom": {"N2": [7.58, 3.02, 10.46], "N4": [3.77, 1.04, 9.94], "N9": [5.7, -0.28, 9.13], "N17": [5.7, 5.11, 9.52], "N19": [5.51, 3.1, 8.18], "O24": [7.89, 4.03, 7.96], "O25": [1.22, 0.4, 10.52], "O28": [9.26, 4.39, 5.82], "O30": [5.01, 0.64, 0.83], "O32": [10.64, 0.74, 0.99], "O33": [9.11, 2.71, 1.38], "O37": [0.68, 5.0, 9.31], "O48": [5.56, 5.02, 0.93], "O49": [10.17, 4.0, 10.74], "O51": [9.97, 6.01, 9.07], "O55": [2.79, 9.96, 7.84], "O56": [6.02, 7.27, 11.07], "O61": [8.2, 5.04, 1.12], "Si77": [10.68, 4.54, 9.33], "Si85": [8.62, 3.73, 0.2], "Si98": [6.82, 3.72, 9.2], "Si100": [5.44, 0.83, 10.52], "Na111": [2.01, 6.96, 9.69]}}], "notes_on_the_results": {"warnings": ["HSE06 often shares a hole between two O in silica, as at five of our six sites of Al there, where spin resonance finds it on one."]}}